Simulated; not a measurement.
{"formula": "K2LiCuCl6", "space_group": "P2_1/c", "property": "orbital make-up of the electronic states", "method": {"name": "r²SCAN+rVV10, with Löwdin's projections of the states", "program": "our DFT code", "known_error": "In our tests on 61 crystals, our DFT code and VASP agreed within 0.05 eV on a centre and 1 point on a share nine times in ten, but another choice of orbitals often changes a share by 10 to 60% of itself, and typically moves a centre by 0.1 eV, or by 0.3 for an early metal's d and 0.7 for a metal's p."}, "notes": ["Our DFT code projects the states on free atoms' orbitals, made orthogonal by Löwdin's method, and our own script averages over energy, so counts and shares are approximate.", "A shell's centre is the mean energy of the middle 80% of its filled states, over all its element's atoms, and its marks are the means around their 10% and 90% points. Its count includes its share of the bonds, so a formally empty shell has one too.", "Energies are from the valence-band top, and states are counted down to −12 eV, or −17 for K 3p and Cl 3p. A shell may have gaps between its marks, so its centre is a mean and needn't be a level. Weight in a distant band can pull a mark far out, and the centre too.", "The shares of the highest filled and the lowest empty state are means over any states that are degenerate with them. Those within 0.3 eV can differ, since a flatter band nearby can outweigh that state.", "The rest of the states lies in shells that aren't named, such as most elements' outer s, or in no orbital, as between the atoms. Most metals' empty p shells aren't projected on, so their neighbours' counts and shares take in part of that weight."], "caution": "The crystal's structure or ground state is in some doubt; see the notes after the results.", "structure": {"cell": {"a": 7.349, "b": 6.726, "c": 11.483, "beta": 124.32}, "sites": [["K", "4e", 0.2332, 0.0296, 0.7362], ["Li", "2a", 0, 0, 0], ["Cu", "2d", 0.5, 0, 0.5], ["Cl", "4e", 0.1645, 0.25, 0.9629], ["Cl", "4e", 0.2983, 0.7593, 0.9787], ["Cl", "4e", 0.3452, 0.0007, 0.2713]], "relaxed_in": "r²SCAN+rVV10", "starting_structure": "a calculated one from the Alexandria database"}, "values": {"filled_shells": {"K 3p": {"electrons_per_atom": 6.0, "centre_eV": -11.41, "lower_mark_eV": -11.5, "upper_mark_eV": -11.4}, "Cu 3d": {"electrons_per_atom": 9.3, "centre_eV": -2.71, "lower_mark_eV": -4.2, "upper_mark_eV": -0.9}, "Cl 3p": {"electrons_per_atom": 5.6, "centre_eV": -1.6, "lower_mark_eV": -3.7, "upper_mark_eV": -0.4}}, "shares_within_0.3_eV_of_the_valence_band_top_percent": {"Cl 3p": 82, "Cu 3d": 16, "the rest": 2}, "shares_within_0.3_eV_of_the_conduction_band_bottom_percent": {"Cl 3p": 68, "Cu 3d": 29, "the rest": 3}, "shares_of_the_highest_filled_state_percent": {"Cl 3p": 78, "Cu 3d": 20, "the rest": 1}, "shares_of_the_lowest_empty_state_percent": {"Cl 3p": 68, "Cu 3d": 29, "the rest": 3}}, "ground_state": {"method": "r²SCAN+rVV10", "program": "our DFT code", "energy_above_hull_meV_per_atom": 47, "magnetic_order": "none"}, "notes_on_the_results": {"notes": ["The highest energy at which K 3p holds most of the states is −11.28 eV, and the next band begins 6.35 eV above that.", "The remaining notes are on the crystal's structure and ground state.", "At its size, the gap in r²SCAN+rVV10 is typically 20 to 40% too narrow, by our tests, and can be under half the real one."]}, "run_times": {"this_property": ["Our DFT code, r²SCAN+rVV10 single point with density of states (20 atoms, 60 k-points, 432-point k-mesh for the density of states): 67 s on 16 vCPUs (Intel Xeon)."]}}